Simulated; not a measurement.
{"formula": "Ba2NiPt4Sn3", "space_group": "P-4m2", "property": "Mössbauer parameters", "of": {"nucleus": "119Sn"}, "method": {"name": "r²SCAN", "program": "dft", "known_error": "These runs use the DFT code's usual PAW data, as the ground state did."}, "notes": ["The parameters are for atoms at rest. Velocities are for the γ ray of 23.87 keV. The splitting has the sign of eQVzz, for the excited level's tabulated quadrupole moment Q of −132 mb (Stone, IAEA, INDC(NDS)-0833, 2021). A site's number counts its element's sites in the structure's order.", "The hyperfine field rests on the calculated magnetic order, leaves out its orbital and dipolar parts, and isn't given as a value. At Sb in Pd₂MnSb it was 15% too large (Phys. Rev. C 13, OSTI 7362589).", "The isomer shift is against CaSnO₃ or SnO₂, from the density at the nucleus by a straight line that is fitted to the measured shifts of 27 sites. How well it ranks similar crystals hasn't been tested.", "Spin–orbit coupling is left out, which can move the gradients at and beside Pt and Sn. In our tests it moved some heavy elements' by next to nothing, and Bi's in Bi₂Se₃ by over half.", "The gradients are those of the magnetic state, whose order, uneven filling of the orbitals or slight distortion can give a site a gradient or an asymmetry that the structure's symmetry forbids.", "A range runs over a site's atoms, which the magnetic state makes differ.", "The remaining notes are on the crystal's structure and ground state.", "r²SCAN can give a metal moments that are too large, or that the real one lacks, and can choose the wrong order."], "caution": "The crystal's structure or ground state is in some doubt; see the notes after the results.", "structure": {"cell": {"a": 4.673, "c": 10.65}, "sites": [["Ba", "2g", 0, 0.5, 0.2445], ["Ni", "1a", 0, 0, 0], ["Pt", "1c", 0.5, 0.5, 0.5], ["Pt", "1d", 0, 0, 0.5], ["Pt", "2g", 0, 0.5, 0.8804], ["Sn", "1b", 0.5, 0.5, 0], ["Sn", "2g", 0, 0.5, 0.6246]], "relaxed_in": "r²SCAN", "starting_structure": "a calculated one from the Alexandria database"}, "values": {"sites": {"Sn1": {"isomer_shift_mm_per_s": 1.84, "quadrupole_splitting_mm_per_s": 0.6, "Vzz_1e21_V_per_m2": -7.25, "asymmetry": 0.18, "Vzz_axis": "along c", "contact_hyperfine_field_T": null}, "Sn2": {"isomer_shift_mm_per_s": {"from": 1.74, "to": 1.78}, "quadrupole_splitting_mm_per_s": {"from": 0.15, "to": 0.23}, "Vzz_1e21_V_per_m2": {"from": -2.8, "to": -1.74}, "asymmetry": {"from": 0.06, "to": 0.62}, "Vzz_axis": "along c (towards a neighbouring Pt)", "contact_hyperfine_field_T": null}}, "mean_isomer_shift_mm_per_s": 1.79}, "ground_state": {"method": "r²SCAN", "program": "dft", "energy_above_hull_meV_per_atom": 106, "magnetic_order": "ferromagnetic", "kind_of_order_is_decided_in_this_method": false}, "notes_on_the_results": {"notes": ["At Sn1 the calculation gives a contact hyperfine field of +3.5 T, counted as positive along the crystal's net spin moment.", "At Sn2 the calculation gives a contact hyperfine field of −8.3 to +4.1 T, counted as positive along the crystal's net spin moment.", "The remaining notes are on the crystal's structure and ground state.", "The magnetic order is undecided, since an order that lay near or below parallel spins in rougher runs has no final run on this structure.", "A distortion to a lower symmetry shifts atoms by up to 0.04 Å, which is averaged out in the structure that is given."]}, "run_times": {"this_property": ["r²SCAN single point with electric field gradients (20 atoms, 400 k-points, spin-polarised): 5.6 min on 16 vCPUs (Intel Xeon).", "r²SCAN single point with electric field gradients on a coarser k-mesh as a check (20 atoms, 216 k-points, spin-polarised): 4.4 min on 16 vCPUs (Intel Xeon).", "Together these used 2.7 vCPU-hours."]}}